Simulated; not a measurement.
{"kind": "a ferroelectric domain wall in a random alloy", "material": "Ga₀.₆₃₀Sc₀.₃₇₀N", "phase": "wurtzite (P6₃mc), whose non-polar parent has flat hexagonal layers. That phase is assumed, and needn't be the stable one, nor switch in practice", "condition": "on its own relaxed lattice", "wall": "180° wall on (10-10), the zigzag inversion boundary IDB*", "method": "Plane-wave PAW DFT at 0 K, with no applied field and no zero-point energy, in the DFT code, whose builds are named with the runs below. The main method is r²SCAN+rVV10, on whose forces the structures were relaxed. The periodic cell has 216 sites and two walls, and is 26 Å long. It holds one random arrangement (number 2), with the guests spread evenly over the planes, and its lattice is the single domain's, relaxed in the host's shape. The wall's energy is the mean of four walls, from two cells in which the domains have changed places, so that the alloy's local preference for either domain cancels. One wall was then put at four places, 2.9 Å apart, which climbing elastic bands join, with the wall held flat, so that all the rows of atoms in one plane reverse together. A wall that moves row by row meets lower barriers. The learned potential PET-MAD proposed starts and steps. It relaxed 6 shaken copies of each single domain, 11 of each place of the wall and several starting paths for each band, and DFT tried the lowest. A copy of a single domain in which a row had reversed wasn't counted, though in a rich alloy one can be lower. The values in r²SCAN, PBEsol, LDA and HSE06 are single points on the main method's structures, stretched as each one's lattice of the pure host is, which tend to agree better than separate relaxations would. In a rich alloy the pure host's stretch leaves the other methods under stress. The DFT code's energies are on a shifted 2×2×1 k-mesh, at a cutoff of 540 eV (510 in HSE06). Its search for lower electronic states was on for each of those points, which were closed shells, without spin.", "numerical_checks": "One arrangement in a small cell is only a sample. Along one series of AlScN the wall's energy strayed from a smooth trend by up to about 20%. Barriers hold only for the cell that is named, since in AlN eight lone defects' effects on one changed by 100% of their mean size, on average, in a cell of twice the area.", "series": ["The 180° wall on (10-10), the zigzag inversion boundary IDB*, in GaN alloyed with Sc, in arrangement 2, changing the share of its Ga that is replaced", "The 180° wall on (10-10), the zigzag inversion boundary IDB*, in GaN with about 38% of its Ga replaced, in arrangement 2, changing the guests"], "lab_check": "No measured barrier or binding energy was found, nor any directly measured wall energy, so those are unchecked. The main method met five of six marks on walls' structure and gap, which were set beforehand. At GaN's (10-10) wall one domain's Ga layers lie 7.5 pm along c from the other's N layers, against a measured 8 ± 1 (7% less), and the wall expands by 4.7 pm, against 0 ± 4, which is the miss (1.7% of the planes' spacing; Labat et al., doi:10.1021/acsnano.5b03857). That plane is lower than (11-20), as is seen. The gap there is unchanged within 0.4%, where luminescence suggests a fall of 0.55% (arXiv:1607.04036). That met its mark only barely, so small changes of a gap shouldn't be trusted. In GaN with 31% Sc, the steps between facing columns are 2% larger for the metals, and 15% smaller for N, than those imaged in a film that its authors modelled at that share (arXiv:2312.08645).", "wall_energy_mJ_per_m2": {"r²SCAN+rVV10": 182, "r²SCAN": 172, "PBEsol": 166, "LDA": 179, "HSE06": 166}, "mean_barrier_of_the_three_steps_in_both_directions_mJ_per_m2": {"r²SCAN+rVV10": 330, "r²SCAN": 328, "PBEsol": 304, "LDA": 326, "HSE06": 328}, "agreement": "The methods agree on the sign of the wall's energy, and span 9% of the largest value. The methods agree on the sign of the mean barrier to one step of the wall, and span 8% of the largest value.", "frame": "The wall lies in the xy plane, with the domain A above it and B below, and a step moves it upwards, so that B grows. From the non-polar parent, A's cations are shifted against its anions towards +x, and B's towards −x, and at a 90° wall both towards +z as well. A row is a line of atoms along x.", "steps": [{"band": 1, "cations_in_the_rows_that_reverse": {"Sc": 5, "Ga": 7}, "barrier_upwards_and_downwards_eV": {"r²SCAN+rVV10": [2.025, 2.14], "r²SCAN": [2.026, 2.141], "PBEsol": [1.889, 1.99], "LDA": [1.978, 2.082], "HSE06": [2.03, 2.139]}}, {"band": 2, "cations_in_the_rows_that_reverse": {"Ga": 7, "Sc": 5}, "barrier_upwards_and_downwards_eV": {"r²SCAN+rVV10": [2.194, 2.23], "r²SCAN": [2.192, 2.218], "PBEsol": [2.032, 2.046], "LDA": [2.143, 2.166], "HSE06": [2.183, 2.209]}}, {"band": 3, "cations_in_the_rows_that_reverse": {"Sc": 4, "Ga": 8}, "barrier_upwards_and_downwards_eV": {"r²SCAN+rVV10": [2.22, 1.921], "r²SCAN": [2.198, 1.916], "PBEsol": [2.04, 1.758], "LDA": [2.169, 1.848], "HSE06": [2.199, 1.917]}}], "in_r²SCAN+rVV10": {"lattice_Å": {"a": 3.318, "c": 5.174}, "shift_between_the_domains_as_a_share_of_the_pure_host's": 0.901, "wall's_area_in_the_cell_Å2": 103.0, "pure_host's_wall_energy_mJ_per_m2": 343, "bonds_and_charges": {"about": "An ion's neighbours are the counter-ions within 1.27 times the mean of its three shortest bonds.", "in_a_single_domain": {"Ga": {"ions_by_number_of_neighbours": {"4": 68}, "shortest_mean_longest_bond_Å": [1.917, 1.962, 2.038], "least_and_most_Bader_charge": [1.61, 1.66]}, "N": {"least_and_most_Bader_charge": [-1.82, -1.65]}, "Sc": {"ions_by_number_of_neighbours": {"4": 40}, "shortest_mean_longest_bond_Å": [2.03, 2.081, 2.158], "least_and_most_Bader_charge": [1.87, 1.92]}}, "within_2.9_Å_of_the_walls": {"Ga": {"ions_by_number_of_neighbours": {"4": 30}, "shortest_mean_longest_bond_Å": [1.891, 1.958, 2.068], "least_and_most_Bader_charge": [1.6, 1.66]}, "N": {"least_and_most_Bader_charge": [-1.8, -1.69]}, "Sc": {"ions_by_number_of_neighbours": {"4": 18}, "shortest_mean_longest_bond_Å": [2.024, 2.085, 2.188], "least_and_most_Bader_charge": [1.88, 1.91]}}}}, "gap_on_the_k-mesh,_which_misses_Γ,_in_a_single_domain_and_with_the_walls_eV": {"r²SCAN+rVV10": [3.56, 3.45], "HSE06": [4.36, 4.24]}, "structure_in_r²SCAN+rVV10": {"about": "The atoms within 2.9 Å of the plane where the domains were joined, in Å.", "cell": [[10.348, 0.0, 0.0], [0.0, 9.954, 0.0], [-0.002, 1.752, 25.943]], "atoms": ["Sc -0.294 6.570 -2.029", "N 2.754 6.557 -2.005", "Ga -0.358 0.000 -1.974", "N 2.888 0.138 -1.875", "Ga -0.350 3.286 -1.953", "N 2.904 3.293 -1.864", "Sc 4.871 6.595 -1.994", "N 7.943 6.536 -2.036", "Ga 4.845 0.015 -1.842", "N 8.052 0.008 -2.065", "Ga 4.857 3.265 -1.925", "N 8.076 3.388 -1.880", "Sc 2.285 8.320 -0.979", "N 0.120 8.330 -0.976", "Ga 2.239 1.722 -0.985", "N 0.196 1.638 -1.053", "Ga 2.303 4.916 -1.026", "N 0.331 4.852 -1.103", "Sc 7.505 8.296 -1.012", "N 5.329 8.318 -0.914", "Sc 7.571 1.662 -0.920", "N 5.463 1.658 -0.986", "Ga 7.414 4.953 -1.031", "N 5.437 4.870 -1.050", "Ga 0.257 8.344 0.995", "N 2.235 8.340 1.045", "Ga 0.261 1.689 0.938", "N 2.228 1.826 0.955", "Sc 0.274 4.977 0.939", "N 2.462 4.975 0.943", "Ga 5.535 8.375 1.026", "N 7.521 8.442 1.048", "Ga 5.520 1.673 1.017", "N 7.485 1.698 1.190", "Sc 5.430 4.973 0.993", "N 7.590 4.979 0.932", "Sc 2.858 10.064 1.904", "N -0.276 10.007 1.827", "Ga 2.931 3.345 1.919", "N -0.332 3.257 1.876", "Sc 2.897 6.690 2.020", "N -0.213 6.726 2.002", "Ga 8.105 10.008 1.995", "N 4.906 9.996 1.824", "Ga 8.078 3.368 1.944", "N 4.880 3.239 1.977", "Sc 8.019 6.702 2.030", "N 5.023 6.766 2.035"]}, "run_times": ["r²SCAN+rVV10 relaxation of the unit cell, with starts or steps proposed by the learned potential PET-MAD, and its Berry phases (4 atoms): 25 s on 8 vCPUs (AMD EPYC).", "r²SCAN+rVV10 relaxations and elastic bands of a clean wall in the DFT code, with starts or steps proposed by the learned potential PET-MAD (36 atoms): 317 s on 8 vCPUs (AMD EPYC).", "r²SCAN+rVV10 single points, with a search for lower electronic states (36 atoms): 57 s on 8 vCPUs (AMD EPYC).", "r²SCAN+rVV10 relaxations of the alloy's two single domains, in the DFT code, with starts or steps proposed by the learned potential PET-MAD (216 atoms): 489 s on 16 vCPUs (AMD EPYC).", "r²SCAN+rVV10 relaxations of the alloy with the wall at one place, in the DFT code, with starts or steps proposed by the learned potential PET-MAD, 5 runs (216 atoms): 224 to 541 s each on 16 vCPUs (AMD EPYC, Intel Xeon).", "r²SCAN+rVV10 elastic bands of one step of the wall, in the DFT code, with starts or steps proposed by the learned potential PET-MAD, 3 runs (216 atoms): 2,356 to 3,174 s each on 16 vCPUs (AMD EPYC, Intel Xeon).", "r²SCAN+rVV10 single points, with a search for lower electronic states (216 atoms): 3,005 s on 16 vCPUs (AMD EPYC).", "r²SCAN relaxation of the unit cell, with starts or steps proposed by the learned potential PET-MAD, and its Berry phases (4 atoms): 25 s on 8 vCPUs (AMD EPYC).", "r²SCAN single points, with a search for lower electronic states (216 atoms): 1,628 s on 16 vCPUs (AMD EPYC).", "PBEsol relaxation of the unit cell, with starts or steps proposed by the learned potential PET-MAD, and its Berry phases (4 atoms): 22 s on 8 vCPUs (AMD EPYC).", "PBEsol single points, with a search for lower electronic states (216 atoms): 842 s on 16 vCPUs (AMD EPYC).", "LDA relaxation of the unit cell, with starts or steps proposed by the learned potential PET-MAD, and its Berry phases (4 atoms): 28 s on 8 vCPUs (AMD EPYC).", "LDA single points, with a search for lower electronic states (216 atoms): 794 s on 16 vCPUs (AMD EPYC).", "HSE06 relaxation of the unit cell, with starts or steps proposed by the learned potential PET-MAD (4 atoms): 28 s on 8 vCPUs (AMD EPYC).", "HSE06 single points, with a search for lower electronic states (216 atoms): 253 s on one H200."]}